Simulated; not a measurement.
{"formula": "AcSnH", "space_group": "Cmcm", "property": "optical response and colour of a metal", "method": {"name": "r²SCAN", "program": "dft", "known_error": "In our tests on 21 metals, its reflectance near 633 nm missed the measured one by 4 percentage points in the median, but by 19 to 28 in copper, TiN and AuAl₂, and in an earlier test by 38 in VN."}, "notes": ["The spectrum is that of independent particles, without local fields or spin–orbit coupling. The free electrons' damping isn't calculated, but taken as 0.1 eV. The transitions between bands are smeared by 0.1 eV, and their lifetimes, which would smooth peaks and dips, are left out.", "A reflectance is a flat surface's at normal incidence, and the colour is that of its mirror reflection in daylight. They and ε are means over polarisations. The film is free-standing and has that mean ε, and the sunlight is AM1.5G. The sphere is far smaller than the wavelength, and a value for a range is a mean over photon energy.", "The lowest plasmon is taken as the first energy at which ε₁ rises through zero with an ε₂ under 2, or under 5 if that zero is sharp. The strongest peak of energy loss can lie far higher. Over 8 eV ε₁ often grazes zero, so the plasmon can be many eV wide, and another zero could have counted. Its energy hasn't been tested against measurement."], "structure": {"cell": {"a": 4.722, "b": 13.069, "c": 4.565}, "sites": [["Ac", "4c", 0, 0.1542, 0.25], ["Sn", "4c", 0, 0.4328, 0.25], ["H", "4c", 0, 0.742, 0.25]], "relaxed_in": "r²SCAN", "starting_structure": "a calculated one from the Alexandria database"}, "values": {"unscreened_plasma_energy_of_free_electrons_eV": 2.46, "least_unscreened_plasma_energy_over_polarisations_eV": 1.55, "polarisation_of_plasmon_and_onset": "along c", "lowest_plasmon_eV": 12.8, "interband_onset_eV": null, "reflectance_percent": {"450 nm": 45, "550 nm": 42, "633 nm": 43, "650 nm": 43}, "permittivity_at_633_nm": {"ε1": 8.6, "ε2": 15}, "interband_ε2": {"0.5 eV": 21, "0.75 eV": 17, "1 eV": 17, "1.25 eV": 14, "1.5 eV": 13, "2 eV": 15, "3 eV": 16, "5 eV": 6.1}, "colour_CIELAB": {"L*": 71, "a*": 2, "b*": -3, "C*": 3}, "sunlight_absorbed_by_an_opaque_piece_percent": 55, "daylight_through_a_10_nm_film_percent": 30, "width_of_hyperbolic_range_eV": 0.0, "absorption_of_a_small_sphere_in_water_um2_per_um3": {"400 to 700 nm": 12, "700 to 1350 nm": 5.5}, "mean_interband_ε2_from_800_to_2500_nm": 16}, "ground_state": {"method": "r²SCAN", "program": "dft", "energy_above_hull_meV_per_atom": 0, "magnetic_order": "none"}, "notes_on_the_results": {"notes": ["The free electrons' plasma energy is 2.46 eV (2.1 along a, 1.5 along b and 3.4 along c). The plasmon is given for light polarised along c, where the crystal conducts best. That polarisation's ε₁ first rises through zero at 1.18 eV, but with an ε₂ of 16 that is too damped to count as a plasmon. The lowest zero that is sharp, or has little loss, is the plasmon at 12.80 eV.", "Up to 8 eV, the mean ε₂ of the transitions between bands has a local peak of 18 at 3.2 eV. For light polarised along c, the ε₂ of the transitions between bands is already over 1 at 0.3 eV, the lowest energy that is looked at, so no onset is given. A clear window, in which it stays under 1 just above the plasmon, is looked for only where the plasmon lies under 5 eV.", "At 633 nm, depending on the polarisation, it reflects 41% along a, 46% along b and 43% along c, a contrast of 6 points by the unrounded values.", "The absorption of a small sphere of it in water has no strong, clear peak between 0.5 and 5 eV, but rises to 82 μm² per μm³ by 5 eV. The sphere's plasmon needs ε₁ near −3.5 and a small ε₂.", "From 3.26 eV to 4.17 eV, ε₁ is negative for one polarisation and positive for another, and that is the widest of several such stretches. But to count as hyperbolic it has to be larger in size than ε₂ in both, and no such range is 0.05 eV wide. Within that stretch it comes nearest at 3.30 eV, where ε is 1.2 + 12i along a, 2.7 + 18i along b and −3.2 + 23i along c."]}, "run_times": {"this_property": ["r²SCAN single point with independent-particle optics (6 atoms, 448 k-points, 64 empty bands, k·p interpolation between the k-points): 27 min on 4 vCPUs (Intel Xeon)."]}}